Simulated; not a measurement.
{"formula": "K2NiBr2Cl2", "space_group": "Fmmm", "property": "Bader charges", "method": {"name": "r²SCAN+U+rVV10 (U = 2.4 eV on Ni), with Bader's analysis of the density", "program": "our DFT code", "known_error": "In our tests on over 100 crystals, our DFT code's and VASP's mean charges of an element differed by 0.01 e in the median, and by about 0.3 e at most, in perchlorates, where our DFT code's match a calculation with all the electrons."}, "notes": ["A Bader charge is not an oxidation state: in a salt it's usually smaller, and in an alloy it also counts how the atoms share the space.", "Our own script averages the atoms' charges, and gives any maximum of the density on a bond between two like atoms of a non-metal or metalloid to those atoms.", "The remaining notes are on the crystal's structure and ground state.", "In our tests on five chlorides and bromides, the gap in r²SCAN with a U was up to 1.5 eV too narrow.", "r²SCAN+U+rVV10 can choose the wrong magnetic order, or give one to a crystal that really has none."], "values": {"mean_charges_e": {"K": 0.85, "Ni": 1.08, "Br": -0.67, "Cl": -0.72}, "mean_basin_volumes_Å3": {"K": 20.8, "Ni": 15.8, "Br": 40.7, "Cl": 32.6}}, "structure": {"cell": {"a": 8.067, "b": 9.531, "c": 10.919}, "sites": [["K", "8f", 0.25, 0.25, 0.25], ["Ni", "4a", 0, 0, 0], ["Br", "8h", 0, 0.2608, 0], ["Cl", "8i", 0, 0, 0.2109]], "relaxed_in": "r²SCAN+U+rVV10 (U = 2.4 eV on Ni)", "starting_structure": "a calculated one from the Alexandria database"}, "ground_state": {"method": "r²SCAN+U+rVV10", "program": "our DFT code", "energy_above_hull_meV_per_atom": 128, "magnetic_order": "antiferromagnetic"}, "notes_on_the_results": {"notes": ["The basins leave out 3% of the cell, where the density is under 0.001 electrons per bohr³."]}, "run_times": {"this_property": ["Our DFT code, r²SCAN+U+rVV10 single point with Bader charges (14 atoms, 108 k-points, spin-polarised): 19 s on 16 vCPUs (Intel Xeon)."]}}